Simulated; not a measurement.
{"formula": "VAs3O9", "space_group": "Cc", "property": "relaxed structure and formation energy", "method": {"name": "r²SCAN+U (U = 1 eV on V)", "program": "dft", "known_error": "On oxides and halides with a U in our tests, it missed measured formation enthalpies by 0.03 eV per atom and volumes by 1% on average. Its competing phases and elements may have used any of our builds. Put on one zero, their energies agreed within 0.13 meV per atom in nine of ten, but about one magnetic run in fifty ended in another state."}, "notes": ["A learned potential took the relaxation's first steps, and DFT finished it. No distortion of lower symmetry was looked for, except any that an order of spins or orbitals brings, so the crystal may be unstable against one.", "The hull is built from a list of measured and predicted phases of these elements, in the same method. Most of those were relaxed by a learned potential and then loosely by DFT, which in a few left the potential's cell as it was.", "The energies of the metals with a U, and of O₂, F₂ and Cl₂, each have a shift that is fitted to measured formation enthalpies.", "A label such as As1 counts that element's sites, in the structure's order.", "The formation energy is relative to V's fitted energy, black As (not its usual form) and O₂'s fitted energy.", "Our list of phases has no other structure of this formula, so none was compared.", "In our tests on oxides, the gap in r²SCAN with a U missed measured ones by 0.5 eV on average, and was about as often too wide as too narrow.", "r²SCAN+U can choose the wrong magnetic order, or give one to a crystal that really has none."], "caution": "Some of these results are doubtful; see the notes after them.", "values": {"formation_energy_eV_per_atom": -1.567, "energy_above_hull_meV_per_atom": 34, "band_gap_eV": 1.82, "gap_is_direct": false, "least_direct_gap_eV": 1.84, "density_g_per_cm3": 3.91, "volume_Å3_per_atom": 13.72, "magnetic_order": "antiferromagnetic", "kind_of_order_is_decided_in_this_method": true, "net_moment_μB_per_formula_unit": 0.0, "dimensions_of_bonding": 3, "is_polar": true, "nearest_neighbours_Å": {"As–O": 1.64, "V–O": 1.98}, "neighbours": {"V": "6 O at 1.98 to 2.06 Å [VO₆ octahedron, angles 83 to 99°]", "As1, As2 and As3": "4 O at 1.64 to 1.75 Å [AsO₄ tetrahedron, angles 98 to 120°]", "O1, O2, O3, O6, O8 and O9": "1 As at 1.64 to 1.65 Å and 1 V at 1.98 to 2.06 Å (As–O–V 130 to 138°)", "O4, O5 and O7": "2 As at 1.73 to 1.75 Å (134 to 140° apart)"}, "lowest_mixture_of_other_formulas": [{"formula": "VO(AsO4)", "space_group": "Cc", "share_of_atoms": 0.538, "formation_energy_eV_per_atom": -1.828, "structure_is_by_analogy": true}, {"formula": "AsO2", "space_group": "Pnma", "share_of_atoms": 0.462, "formation_energy_eV_per_atom": -1.337, "structure_is_from": "the Materials Project"}], "energy_above_that_mixture_meV_per_atom": 34}, "structure": {"cell": {"a": 13.674, "b": 6.703, "c": 9.807, "beta": 127.45}, "sites": [["V", "4a", 0, 0.2334, 0], ["As", "4a", 0.1306, 0.4193, 0.8174], ["As", "4a", 0.2605, 0.0446, 0.7709], ["As", "4a", 0.3684, 0.3974, 0.6806], ["O", "4a", 0.0184, 0.3356, 0.8185], ["O", "4a", 0.0993, 0.4659, 0.1458], ["O", "4a", 0.1371, 0.0359, 0.0849], ["O", "4a", 0.2215, 0.4155, 0.4867], ["O", "4a", 0.2352, 0.2272, 0.8732], ["O", "4a", 0.35, 0.1132, 0.4276], ["O", "4a", 0.3558, 0.1563, 0.7323], ["O", "4a", 0.3766, 0.4541, 0.3209], ["O", "4a", 0.4851, 0.3945, 0.6724]], "relaxed_in": "r²SCAN+U (U = 1 eV on V)", "before_relaxation": {"source": "a calculated one from the Alexandria database", "space_group": "Cc", "cell": {"a": 13.987, "b": 6.818, "c": 10.015, "beta": 127.32}, "sites": [["V", "4a", 0, 0.2343, 0], ["As", "4a", 0.1314, 0.419, 0.8191], ["As", "4a", 0.26, 0.0457, 0.7699], ["As", "4a", 0.3677, 0.3976, 0.6791], ["O", "4a", 0.0199, 0.3352, 0.8215], ["O", "4a", 0.0995, 0.4655, 0.1477], ["O", "4a", 0.1357, 0.0339, 0.0858], ["O", "4a", 0.2203, 0.4135, 0.4873], ["O", "4a", 0.2371, 0.2282, 0.876], ["O", "4a", 0.3505, 0.1117, 0.4261], ["O", "4a", 0.355, 0.1549, 0.7295], ["O", "4a", 0.3776, 0.4533, 0.3204], ["O", "4a", 0.4833, 0.3942, 0.669]]}}, "notes_on_the_results": {"notes": ["The lowest orders that were compared lie within 1 meV per magnetic atom of each other, so in this method the crystal would order only below about 10 K, if at all, unless other pairs of spins couple more strongly.", "Through its 6 O, V shares corners with 6 As. Through its 4 O, each As shares corners with 2 V and 2 As (As–O–As 134 to 140°).", "Occupations of the d shells' natural orbitals, out of 1 for each spin, with U = 1 eV on V: V, majority 0.98, 0.97, 0.23, 0.21, 0.13 and minority 0.20, 0.19, 0.10, 0.07, 0.06.", "The electrons with a U may settle in several states, and this is the lowest that a search found in this cell.", "The band gap is indirect, from the zone-boundary point k = (0.5, 0.5, 0) to the zone-boundary point k = (0, 0, 0.5). The least direct gap lies at the zone-boundary point k = (0, 0, 0.5). Here k is in the reciprocal axes of the conventional cell."]}, "run_times": {"relaxation_and_ground_state": ["The learned potential PET-OMat, first guess at the structure, which DFT may not use (26 atoms): 16 s on 4 vCPUs (Intel Xeon).", "r²SCAN+U single point, 16 runs (spin-polarised): from 12 s (26 atoms, 18 k-points, light settings) to 1.9 min (26 atoms, 144 k-points) on 16 vCPUs (AMD EPYC), summing to 9.2 min.", "r²SCAN+U single point, 6 runs (26 atoms, light settings): from 16 s (18 k-points) to 41 s (24 k-points, spin-polarised) on 4 vCPUs (AMD EPYC), summing to 3.2 min.", "r²SCAN+U search for the lowest filling of the orbitals, 2 runs (26 atoms, 12 k-points, spin-polarised, light settings): 44 s to 1.8 min each on 4 vCPUs (AMD EPYC).", "r²SCAN+U relaxation (26 atoms, 30 k-points, spin-polarised, 7 steps): 37 s on 16 vCPUs (AMD EPYC).", "r²SCAN+U single point with band energies, 3 runs (26 atoms, 144 k-points, spin-polarised): from 80 s (bands at 30 k-points) to 1.9 min (bands at 105 k-points) on 16 vCPUs (AMD EPYC), summing to 4.8 min.", "Together these used 4.3 vCPU-hours."]}}